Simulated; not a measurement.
{"formula": "LiMgPtGe", "space_group": "F-43m", "property": "relaxed structure and formation energy", "method": {"name": "r²SCAN", "program": "our DFT code", "known_error": "On alloys and other crystals with few anions or none in our tests, it missed measured formation enthalpies by 0.05 eV per atom and volumes by 1.5% on average. Its competing phases and elements may have used any of our builds. Put on one zero, their energies agreed within 0.13 meV per atom in nine of ten, but about one magnetic run in fifty ended in another state."}, "notes": ["A learned potential took the relaxation's first steps, and DFT finished it. No distortion of lower symmetry was looked for, except any that an order of spins or orbitals brings, so the crystal may be unstable against one.", "The values with spin–orbit coupling rest on a further run, with no atom moved. All the others leave it out. In our tests on six compounds, our DFT code and VASP differed by 0.01 eV per atom on average in the coupling's effect on the formation energy.", "The hull is built from a list of measured and predicted phases of these elements, in the same method. Most of those were relaxed by a learned potential and then loosely by DFT, which in a few left the potential's cell as it was.", "In our tests the cohesive energies of 22 transition metals missed by 0.4 eV per atom on average, and a compound carries its elements' errors in proportion.", "The states at the Fermi level are averaged over about 0.1 eV.", "The formation energy is relative to bcc Li, hcp Mg, fcc Pt and diamond Ge.", "Our list of phases has no other structure of this formula, so none was compared."], "structure": {"cell": {"a": 6.196}, "sites": [["Li", "4a", 0, 0, 0], ["Mg", "4c", 0.25, 0.25, 0.25], ["Pt", "4b", 0.5, 0.5, 0.5], ["Ge", "4d", 0.75, 0.75, 0.75]], "relaxed_in": "r²SCAN", "before_relaxation": {"source": "a calculated one from the Open Quantum Materials Database", "space_group": "F-43m", "cell": {"a": 6.248}, "sites": [["Li", "4a", 0, 0, 0], ["Mg", "4c", 0.25, 0.25, 0.25], ["Pt", "4b", 0.5, 0.5, 0.5], ["Ge", "4d", 0.75, 0.75, 0.75]]}}, "values": {"formation_energy_eV_per_atom": -0.647, "energy_above_hull_meV_per_atom": 0, "cohesive_energy_eV_per_atom": 3.86, "band_gap_eV": 0.0, "states_at_fermi_level_per_eV_per_atom": 0.28, "unenhanced_sommerfeld_coefficient_mJ_per_K2_per_mol_of_atoms": 0.67, "density_g_per_cm3": 8.35, "volume_Å3_per_atom": 14.87, "magnetic_order": "none", "formation_energy_with_spin_orbit_eV_per_atom": -0.634, "band_gap_with_spin_orbit_eV": 0.0, "states_at_fermi_level_with_spin_orbit_per_eV_per_atom": 0.28, "dimensions_of_bonding": 3, "is_polar": false, "nearest_neighbours_Å": {"Li–Ge": 2.68, "Li–Mg": 2.68, "Mg–Pt": 2.68}, "neighbours": {"Li": "4 Mg at 2.68 Å, 4 Ge at 2.68 Å and 6 Pt at 3.10 Å", "Mg": "4 Li at 2.68 Å, 4 Pt at 2.68 Å and 6 Ge at 3.10 Å", "Pt": "4 Mg at 2.68 Å, 4 Ge at 2.68 Å and 6 Li at 3.10 Å", "Ge": "4 Li at 2.68 Å, 4 Pt at 2.68 Å and 6 Mg at 3.10 Å"}, "lowest_mixture_of_other_formulas": [{"formula": "Li2PtGe", "space_group": "F-43m", "share_of_atoms": 0.5, "formation_energy_eV_per_atom": -0.66, "structure_is_by_analogy": true}, {"formula": "Mg3Pt2Ge2", "space_group": "Pbcm", "share_of_atoms": 0.328, "formation_energy_eV_per_atom": -0.648, "structure_is_by_analogy": true}, {"formula": "Mg2Ge", "space_group": "Fm-3m", "share_of_atoms": 0.094, "formation_energy_eV_per_atom": -0.351, "structure_is_from": "the Materials Project"}, {"formula": "Mg3Pt2", "space_group": "C2/c", "share_of_atoms": 0.078, "formation_energy_eV_per_atom": -0.82, "structure_is_from": "our own calculations"}], "energy_above_that_mixture_meV_per_atom": -8}, "notes_on_the_results": {"notes": ["The relaxed crystal is itself among the listed phases, one from OQMD.", "No moments survive from a start with parallel spins."]}, "run_times": {"relaxation_and_ground_state": ["The learned potential PET-MAD, first guess at the structure, which DFT may not use (4 atoms): 14 s on 4 vCPUs (Intel Xeon).", "Our DFT code, r²SCAN single point, 3 runs (4 atoms): from 2 s (8×8×8 k-mesh, light settings) to 7 s (6×6×6 k-mesh, spin-polarised) on 4 vCPUs, summing to 13 s.", "Our DFT code, r²SCAN relaxation, 2 runs (4 atoms, 4 steps): 6 s (9×9×9 k-mesh) and 15 s (15×15×15 k-mesh) on 4 vCPUs (Intel Xeon 6975P-C).", "Our DFT code, r²SCAN single point with band energies (4 atoms, 9×9×9 k-mesh, bands at 132 k-points): 11 s on 4 vCPUs (Intel Xeon 6975P-C).", "Our DFT code, r²SCAN single point with density of states (4 atoms, 13×13×13 k-mesh): 21 s on 4 vCPUs (AMD EPYC 7R43).", "Our DFT code, r²SCAN+SOC single point with density of states (4 atoms, 13×13×13 k-mesh): 14 s on 4 vCPUs (Intel Xeon 6975P-C).", "Together these used 6.3 vCPU-minutes."]}}